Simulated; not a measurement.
{"series": "Mo adatoms on faces of Pt", "what_changes": "the face", "about": "These values are gathered from the members' own records, and the series may have further members that aren't given here. A pair of members is compared in the methods that have both. The methods disagree on it if two put it in opposite orders, each by more than any stated margin, and it's otherwise too close to tell if one is within that margin. Signs are counted likewise. A percentage is null where the mean size is within the margin. Agreement between methods doesn't show that they're right.", "quantities": [{"quantity": "barrier for hopping, in the easiest direction, in eV", "methods_and_checks": ["Plane-wave PAW in the DFT code. Sites and paths were searched on a learned potential that was corrected to each member's first method, and were converged in every semilocal one, while any hybrid's values are single points. A barrier for hopping is the highest saddle on the lowest route that was found from the adatom's lowest site to a copy of it, less that site's energy. On flat faces, mostly of metals, r²SCAN+rVV10's barriers have a median error of 26% against 87 measurements, which misses our mark of 20%."], "members": [{"member": "Pt(100)", "note": "Its own record lists a doubt, and the adatom is only metastable on the surface. A rearranged structure has an adsorption energy of -6.48 eV in r²SCAN+rVV10.", "r²SCAN+rVV10": 1.795, "PBEsol": 1.891, "RPBE": 1.745}, {"member": "Pt(111)", "note": "Its own record lists a doubt.", "r²SCAN+rVV10": 0.416, "PBEsol": 0.427, "RPBE": 0.404}], "agreement": {"margin": 0.02, "all methods": {"on_each_member's_sign": {"agree": 2, "disagree": 0}, "on_each_pair's_order": {"agree": 1, "disagree": 0}}, "PBEsol against r²SCAN+rVV10": {"on_each_member's_sign": {"agree": 2, "disagree": 0}, "on_each_pair's_order": {"agree": 1, "disagree": 0}, "mean_difference": 0.0535, "mean_absolute_difference_as_percent_of_the_mean_size": 4.8, "mean_absolute_difference_in_changes_between_members_as_percent_of_their_mean_size": 6.2}, "RPBE against r²SCAN+rVV10": {"on_each_member's_sign": {"agree": 2, "disagree": 0}, "on_each_pair's_order": {"agree": 1, "disagree": 0}, "mean_difference": -0.031, "mean_absolute_difference_as_percent_of_the_mean_size": 2.8, "mean_absolute_difference_in_changes_between_members_as_percent_of_their_mean_size": 2.8}}}, {"quantity": "adsorption energy, in eV", "methods_and_checks": ["Plane-wave PAW in the DFT code. Sites and paths were searched on a learned potential that was corrected to each member's first method, and were converged in every semilocal one, while any hybrid's values are single points. An adsorption energy is from the clean slab and the free atom, and is negative where the atom binds. Against 26 measured adsorption energies of metal atoms, nearly all on metals, r²SCAN+rVV10's median error is 26% (0.53 eV; always guessing the measured median gives 15%), and it binds too strongly in 21. That misses our mark of 10%."], "members": [{"member": "Pt(100)", "note": "Its own record lists a doubt, and the adatom is only metastable on the surface. A rearranged structure has an adsorption energy of -6.48 eV in r²SCAN+rVV10.", "r²SCAN+rVV10": -5.937, "PBEsol": -6.794, "RPBE": -5.445}, {"member": "Pt(111)", "note": "Its own record lists a doubt.", "r²SCAN+rVV10": -4.503, "PBEsol": -5.442, "RPBE": -4.302}], "agreement": {"margin": 0.02, "all methods": {"on_each_member's_sign": {"agree": 2, "disagree": 0}, "on_each_pair's_order": {"agree": 1, "disagree": 0}}, "PBEsol against r²SCAN+rVV10": {"on_each_member's_sign": {"agree": 2, "disagree": 0}, "on_each_pair's_order": {"agree": 1, "disagree": 0}, "mean_difference": -0.898, "mean_absolute_difference_as_percent_of_the_mean_size": 17.2, "mean_absolute_difference_in_changes_between_members_as_percent_of_their_mean_size": 5.7}, "RPBE against r²SCAN+rVV10": {"on_each_member's_sign": {"agree": 2, "disagree": 0}, "on_each_pair's_order": {"agree": 1, "disagree": 0}, "mean_difference": 0.347, "mean_absolute_difference_as_percent_of_the_mean_size": 6.6, "mean_absolute_difference_in_changes_between_members_as_percent_of_their_mean_size": 20.3}}}]}